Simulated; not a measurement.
{"formula": "KNa2P3O9", "space_group": "P-1", "property": "point defect", "of": {"defect": "interstitial O"}, "method": {"name": "r²SCAN supercell at one k-point, searched from several starting structures in PBEsol, corrected for its size, and set against HSE06's band edges", "program": "VASP 6.6.1, with our DFT code for the band edges and the permittivity, and pydefect 0.10.1 for the correction"}, "notes": ["Charges from +2 to −2 were calculated, in a supercell of 90 atoms whose images lie 10.8 Å apart. There, at one mean-value k-point, away from Γ, VASP relaxed 16 defect structures with PBEsol, and then, with r²SCAN, the best at each charge that the defect held. A relaxation stops, often at its first step in the second functional, once it is predicted to gain under 4 meV more in the first or 8 meV in the second, and that gain is counted. One that runs out of steps may have up to 50 meV left. The size correction (after Kumagai and Oba) uses a static permittivity of 5.4 to 6.7 by axis.", "Each charge's spin was chosen at a k-point that splits degenerate levels, and in PBEsol unless another came close there, so a higher one may be the true one. Only its likeliest places were calculated, so a lower one may have been missed. Only the nearest neighbours are listed, so longer bonds may be left out.", "The remaining notes are on the crystal's structure and ground state.", "The gap in r²SCAN is typically 20 to 30% too narrow, by our tests."], "caution": "Some of these results are doubtful; see the notes after them.", "values": {"stable_charges": null, "transition_levels": null, "formation_energy_with_fermi_level_at_valence_band_top_eV": null, "formation_energy_with_fermi_level_in_mid_gap_eV": null}, "structure": {"cell": {"a": 6.728, "b": 6.878, "c": 9.449, "alpha": 86.91, "beta": 70.04, "gamma": 75.55}, "sites": [["K", "2i", 0.1588, 0.4648, 0.1628], ["Na", "2i", 0.2274, 0.9273, 0.8294], ["Na", "2i", 0.2851, 0.2166, 0.4869], ["P", "2i", 0.237, 0.7448, 0.4763], ["P", "2i", 0.2931, 0.9547, 0.1942], ["P", "2i", 0.3746, 0.3877, 0.7811], ["O", "2i", 0.0623, 0.6496, 0.5671], ["O", "2i", 0.1492, 0.8723, 0.3503], ["O", "2i", 0.1576, 0.0042, 0.0963], ["O", "2i", 0.248, 0.2659, 0.7386], ["O", "2i", 0.2583, 0.5785, 0.8697], ["O", "2i", 0.3326, 0.867, 0.548], ["O", "2i", 0.3943, 0.1067, 0.2294], ["O", "2i", 0.4317, 0.5682, 0.3662], ["O", "2i", 0.479, 0.7483, 0.1264]], "relaxed_in": "r²SCAN", "starting_structure": "a measured one from the Crystallography Open Database"}, "ground_state": {"method": "r²SCAN", "program": "our DFT code", "energy_above_hull_meV_per_atom": 1, "magnetic_order": "none"}, "notes_on_the_results": {"notes": ["The band edges are HSE06's, by our DFT code, 7.2 eV apart. Aligned by the mean electrostatic potential, HSE06's valence-band top lies 0.84 eV below r²SCAN's, and its conduction-band bottom 0.29 eV above r²SCAN's, whose gap is 6.02 eV with the supercell's settings. Unless it is said below, a deep level stays put while those edges move, so its depth changes by that edge's shift.", "The defect's levels aren't settled, since at a charge of −2 a run didn't finish or didn't settle.", "The study goes on without counting those runs of the defect, so none of the numbers below is settled. As the Fermi level rises through the gap, the defect's charge goes from +1 to 0, then −1, then −2. (+1/0) lies 1.41 eV above the valence-band top and 5.75 eV below the conduction-band bottom. (0/−1) lies 2.20 eV above the valence-band top and 4.96 eV below the conduction-band bottom. (−1/−2) lies 6.51 eV above the valence-band top and 0.65 eV below the conduction-band bottom.", "At a charge of −2, it has 2 P at 1.71 to 1.76 Å and 2 Na at 2.31 to 2.35 Å, and one O atom has moved 1.2 Å away from it. At a charge of −1, with one unpaired electron and 77% of the atoms' spin on two O, it has 1 P at 1.50 Å, and one O atom has moved 1.1 Å away from it. At a charge of 0, it has 1 O at 1.53 Å and 1 P at 1.78 Å. At a charge of +1, with one unpaired electron and 67% of the atoms' spin on one O, it has 1 O at 1.38 Å.", "Formation energy, not settled: 2.04 eV with the Fermi level in mid-gap (2.01 eV at the valence-band top and −2.20 eV at the conduction-band bottom), under the conditions of growth that favour the defect most, with a chemical potential, counted from the element at 0 K, of −1.10 eV for O, in equilibrium with O₂ gas at 1000 K and 1 bar. Under the conditions that favour it least, it costs 2.21 eV more. Where the energy is below zero, the defect would form until it had moved the Fermi level. These energies put the crystal 1 meV per atom above its competing phases of other formulas, which is within the functional's error, so it is taken as level with them, which narrows the chemical potentials' range or fixes them.", "At a charge of 0 the defect can capture an electron from the conduction-band bottom, which frees 4.96 eV. Its luminescence isn't settled, since its levels aren't, so these numbers are only for information. The atoms then move, by 7.4 amu^½ Å in mass-weighted distance, and give 5.06 eV to phonons, which is more than that, so it gives off no light. Of that relaxation, 0.41 eV is the correction for the cell's size, mostly for the ions' polarisation beyond it. The motion and its forces are only those within the cell. By the forces that set off that motion, the phonons' mean energy is 74 meV, and so the Huang–Rhys factor is 68. The two states' parabolas cross 0.00 eV up, which is the classical barrier to capture without light. Any error in HSE06's gap passes into these energies.", "At a charge of −2 at least one starting structure didn't settle, or rearranged the whole cell, and is left out. Not every starting structure settled in the search for a distortion that traps a hole at a charge of −2, so a lower state at a charge of −1 may have been missed.", "These further numbers aren't settled. At a charge of −1 the search for a trapped hole found one that is bound by 7.35 eV, but without the hole that structure relaxes in PBEsol to 2.10 eV below the counted one at −2."], "on_the_method": {"known_error": "This sort of defect wasn't checked systematically, but donors' levels deeper than 0.1 eV were 0.4 eV from measured ones on average, and anion vacancies' 0.6 eV; formation energies were 0.5 eV off for Schottky and Frenkel pairs, nearly all in halides, and a like calculation of neutral oxygen vacancies was 0.8 eV off."}}, "run_times": {"this_property": ["Our DFT code, r²SCAN single point (30 atoms, 24 k-points): 23 s on 4 vCPUs (AMD EPYC).", "Our DFT code, HSE06 single point with band energies (30 atoms, 18 k-points, bands at 3 k-points): 2.1 min on 16 vCPUs (AMD EPYC).", "Our DFT code, r²SCAN single point with band energies (30 atoms, 60 k-points, bands at 4 k-points): 13 s on 16 vCPUs (AMD EPYC).", "Our DFT code, r²SCAN DFPT Γ-point phonons, permittivity and Born charges with their ground state (30 atoms, 24 k-points, further k-points of its own for the field's response): 87 s on 16 vCPUs (AMD EPYC).", "pydefect, finite-size charge corrections, 25 runs: 2 to 4 s each on 4 vCPUs, summing to 55 s.", "Its runs, timed or not, include those on the perfect crystal, and any on an element, but not those behind its hull of competing phases."]}}